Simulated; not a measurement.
{"formula": "TlCuMnSe2", "space_group": "I-4m2", "property": "magnetocrystalline anisotropy and orbital moments", "method": {"name": "r²SCAN with spin–orbit coupling, in the projected form, by second variation", "program": "dft", "known_error": "On insulators with first-row d³ or high-spin d⁵ ions in our tests, it missed the measured anisotropy by up to 0.35 meV per magnetic atom. On eight of those in the DFT code, second variation missed by up to 0.13 meV, which was half of that crystal's measured value, and gave the wrong sign for one with a tiny anisotropy. r²SCAN has no unique form for spins that can tilt. On 60 random magnets with small cells, in the DFT code but with older PAW data and coarser k-meshes, the spin–orbit part in its multicollinear form, which we trust less, differed from the projected form's by a median of 21%, and had the other sign for 6. In the projected form, second variation came within 10% of self-consistent runs for 56 of the 58 of those that had both."}, "notes": ["In the calculated order, spins are opposed in all of the Mn–Mn pairs at 4.05 Å and in none at 5.73 Å. The real crystal's pattern can be another.", "With so heavy an element, second variation can be a third off a self-consistent result.", "The anisotropy is for 0 K, and includes the dipolar energy. We haven't tested the orbital moments against measurements.", "The remaining notes are on the crystal's structure and ground state.", "With spin–orbit coupling a gap in r²SCAN is usually too narrow, so it needn't be nearer the real one than the gap without.", "r²SCAN can choose the wrong magnetic order, or give one to a crystal that really has none."], "caution": "The crystal's structure or ground state is in some doubt; see the notes after the results.", "structure": {"cell": {"a": 4.048, "c": 13.956}, "sites": [["Tl", "2a", 0, 0, 0], ["Cu", "2c", 0, 0.5, 0.25], ["Mn", "2d", 0, 0.5, 0.75], ["Se", "4e", 0, 0, 0.357]], "relaxed_in": "r²SCAN", "starting_structure": "a calculated one from the Materials Project"}, "values": {"anisotropy_constant_MJ_per_m3": 0.12, "anisotropy_energy_meV_per_magnetic_atom": 0.088, "easy_axis": "[1 −1 0]", "hard_axis": "c", "direction_is_clear_of_the_known_error": false, "orbital_moments_μB": {"spins along [1 −1 0]": {"Mn": 0.02}, "spins along [110]": {"Mn": 0.02}}}, "ground_state": {"method": "r²SCAN", "program": "dft", "energy_above_hull_meV_per_atom": 0, "magnetic_order": "antiferromagnetic"}, "notes_on_the_results": {"notes": ["Spin–orbit coupling is added to the collinear state by second variation. In r²SCAN the spin moments within atomic spheres are Mn ±4.06 μB. Without spin–orbit coupling, and on a rough k-mesh, the gap is about 1.2 eV.", "The easiest direction comes out as [1 −1 0]. Spins along [110] cost 0.088 meV per magnetic atom more, and along c, the hardest, 0.113. The barrier between the first two is K = 0.123 MJ/m³, to within about 0.008 from the k-points and their smearing. In our tests on insulators semilocal functionals have missed by as much as this K, so which direction is easiest is in some doubt. The order has less symmetry than the crystal, and this is for the domain whose spins are reversed by the shortest step along [1 −1 1] and kept by that along [111].", "In meV per magnetic atom, the energy along [110] less that along [1 −1 0] is made of +0.088 from spin–orbit coupling in second variation and −0.001 from the dipolar fields between the atoms (without a sample's shape). Half the change in each element's spin–orbit energy is Tl +0.085, Cu +0.000, Mn −0.001, Se +0.013. That splits what two elements cause together equally between them, and would add up to the first part if second order were exact.", "Orbital moments are means over a site's atoms, projected on orthogonalised (Löwdin) atomic orbitals, in second variation, and positive where parallel to the atom's spin.", "The dipolar part is summed over the spin density of the run without spin–orbit coupling. It leaves out each atom's field on itself, taking an atom to be all the points that lie nearest to it.", "In its projected form, r²SCAN sees the spin density only along the direction that is being tested, so a tilt of the spins away from that direction has no exchange field.", "The finest k-mesh has 288 points, with a smearing of 0.05 eV. The directions are compared by their free energies at that smearing. The PAW data and the cutoff, of 528 eV, are the defaults of the DFT code.", "The remaining notes are on the crystal's structure and ground state.", "Without a U, the gap in r²SCAN of a compound with moments on an open d shell can be several times too narrow."]}, "run_times": {"this_property": ["r²SCAN single point (10 atoms, 36 k-points, spin-polarised): 15 s on 4 vCPUs (Intel Xeon).", "NumPy and SciPy, dipolar sum over the spin density: 7 s on 4 vCPUs (Intel Xeon).", "r²SCAN single point with force-theorem magnetic anisotropy, continued from the converged state, 2 runs (10 atoms, 36 k-points, spin-polarised): 43 s and 1.9 min (288-point k-mesh for the non-self-consistent bands) on 4 vCPUs (Intel Xeon).", "Together these used 12 vCPU-minutes."]}}